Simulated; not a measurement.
{"formula": "Hf2ZnGa", "space_group": "Amm2", "property": "relaxed structure and formation energy", "method": {"name": "r²SCAN", "program": "dft", "known_error": "On alloys and other crystals with few anions or none in our tests, it missed measured formation enthalpies by 0.05 eV per atom and volumes by 1.5% on average. Its competing phases and elements may have used any of our builds. Put on one zero, their energies agreed within 0.13 meV per atom in nine of ten, but about one magnetic run in fifty ended in another state."}, "notes": ["A learned potential took the relaxation's first steps, and DFT finished it. No distortion of lower symmetry was looked for, except any that an order of spins or orbitals brings, so the crystal may be unstable against one.", "The values with spin–orbit coupling rest on a further run, with no atom moved. All the others leave it out.", "The hull is built from a list of measured and predicted phases of these elements, in the same method. Most of those were relaxed by a learned potential and then loosely by DFT, which in a few left the potential's cell as it was.", "In our tests the cohesive energies of 22 transition metals missed by 0.4 eV per atom on average, and a compound carries its elements' errors in proportion.", "The states at the Fermi level are averaged over about 0.1 eV.", "A label such as Hf1 counts that element's sites, in the structure's order.", "The formation energy is relative to hcp Hf, hcp Zn and α-Ga.", "Our list of phases has no other structure of this formula, so none was compared."], "values": {"formation_energy_eV_per_atom": -0.403, "energy_above_hull_meV_per_atom": 37, "cohesive_energy_eV_per_atom": 4.66, "band_gap_eV": 0.0, "states_at_fermi_level_per_eV_per_atom": 0.61, "unenhanced_sommerfeld_coefficient_mJ_per_K2_per_mol_of_atoms": 1.43, "density_g_per_cm3": 11.23, "volume_Å3_per_atom": 18.19, "magnetic_order": "none", "formation_energy_with_spin_orbit_eV_per_atom": -0.403, "band_gap_with_spin_orbit_eV": 0.0, "states_at_fermi_level_with_spin_orbit_per_eV_per_atom": 0.61, "dimensions_of_bonding": 3, "is_polar": true, "nearest_neighbours_Å": {"Zn–Ga": 2.53, "Hf–Zn": 2.8, "Hf–Ga": 2.81}, "neighbours": {"Hf1": "4 Ga at 2.81 Å, 3 Zn (1 at 2.84 and 2 at 3.01 Å) and 6 Hf (4 at 3.24 and 2 at 3.37 Å)", "Hf2": "4 Zn at 2.80 Å, 3 Ga (1 at 2.86 and 2 at 2.98 Å) and 6 Hf (4 at 3.24 and 2 at 3.37 Å)", "Zn": "2 Ga at 2.53 Å (107° apart) and 7 Hf (4 at 2.80, 1 at 2.84 and 2 at 3.01 Å)", "Ga": "2 Zn at 2.53 Å (107° apart) and 7 Hf (4 at 2.81, 1 at 2.86 and 2 at 2.98 Å)"}, "shortest_distances_of_other_pairs_Å": {"Zn–Zn": 3.37, "Ga–Ga": 3.37}, "lowest_mixture_of_other_formulas": [{"formula": "Hf5Ga3", "space_group": "P6_3/mcm", "share_of_atoms": 0.5, "formation_energy_eV_per_atom": -0.513, "structure_is_from": "the Materials Project"}, {"formula": "HfZn2", "space_group": "Fd-3m", "share_of_atoms": 0.375, "formation_energy_eV_per_atom": -0.288, "structure_is_from": "the Materials Project"}, {"formula": "HfGa", "space_group": "I4_1/amd", "share_of_atoms": 0.125, "formation_energy_eV_per_atom": -0.604, "structure_is_by_analogy": true}], "energy_above_that_mixture_meV_per_atom": 37}, "structure": {"cell": {"a": 4.052, "b": 3.373, "c": 10.647}, "sites": [["Hf", "2a", 0, 0, 0], ["Hf", "2b", 0.5, 0, 0.3232], ["Zn", "2a", 0, 0, 0.7337], ["Ga", "2b", 0.5, 0, 0.592]], "relaxed_in": "r²SCAN", "before_relaxation": {"source": "a calculated one from the Alexandria database", "space_group": "Amm2", "cell": {"a": 4.108, "b": 3.327, "c": 10.862}, "sites": [["Hf", "2a", 0, 0, 0], ["Hf", "2b", 0.5, 0, 0.3314], ["Zn", "2a", 0, 0, 0.7371], ["Ga", "2b", 0.5, 0, 0.5975]]}}, "notes_on_the_results": {"notes": ["The HfGa in the mixture lies 29 meV per atom below a measured form, which is in space group Pbcm (COD 1522450).", "No lower state came from starting with parallel or opposed spins."]}, "run_times": {"relaxation_and_ground_state": ["The learned potential PET-MAD, first guess at the structure, which DFT may not use (4 atoms): 17 s on 4 vCPUs (AMD EPYC).", "r²SCAN single point, 10 runs: from 12 s (4 atoms, 144 k-points, spin-polarised) to 35 s (4 atoms, 480 k-points, spin-polarised, light settings) on 4 vCPUs, summing to 3.2 min.", "r²SCAN single point (8 atoms, 288 k-points, spin-polarised, light settings): 8 s on 16 vCPUs (AMD EPYC).", "r²SCAN relaxation (4 atoms, 540 k-points, 6 steps): 36 s on 4 vCPUs (Intel Xeon).", "r²SCAN relaxation (4 atoms, 3,000 k-points, 4 steps): 14 s on 16 vCPUs (AMD EPYC).", "r²SCAN single point with band energies (4 atoms, 576 k-points, bands at 490 k-points): 46 s on 4 vCPUs (Intel Xeon).", "r²SCAN single point with density of states (4 atoms, 1,944 k-points): 26 s on 4 vCPUs (AMD EPYC).", "r²SCAN+SOC single point with density of states (4 atoms, 1,944 k-points): 73 s on 16 vCPUs (Intel Xeon).", "Together these used 47 vCPU-minutes."]}}